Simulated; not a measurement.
{"formula": "BaYAuSeS2", "space_group": "Cmcm", "property": "band gap", "method": {"name": "HSE06, without phonons or spin–orbit coupling, but for the values that name the coupling", "program": "dft", "known_error": "In our tests on 150 semiconductors to which it gave 1 to 4 eV, HSE06 missed the measured gap by 0.3 eV on average, and was up to about 1 eV too narrow in ionic ones."}, "notes": ["The change that spin–orbit coupling makes to the gap is from HSE06 made self-consistent with it.", "Coordinates of k are in the reciprocal axes of the conventional cell."], "values": {"band_gap_eV": 2.3, "gap_type": "indirect", "valence_top_at": "Γ", "conduction_bottom_at": "zone-boundary point k = (0, 1, 0)", "least_direct_gap_eV": 2.37, "least_direct_gap_at": "zone-boundary point k = (0, 1, 0)", "band_gap_with_spin_orbit_eV": 2.26, "least_direct_gap_with_spin_orbit_eV": 2.36}, "structure": {"cell": {"a": 4.108, "b": 13.908, "c": 10.513}, "sites": [["Ba", "4c", 0, 0.2426, 0.25], ["Y", "4a", 0, 0, 0], ["Au", "4c", 0, 0.5399, 0.25], ["Se", "4c", 0, 0.9173, 0.25], ["S", "8f", 0, 0.3676, 0.5504]], "relaxed_in": "r²SCAN+rVV10", "starting_structure": "a calculated one from the Open Quantum Materials Database"}, "ground_state": {"method": "r²SCAN+rVV10", "program": "dft", "energy_above_hull_meV_per_atom": 80, "band_gap_eV": 1.79, "band_gap_with_spin_orbit_eV": 1.76, "magnetic_order": "none"}, "run_times": {"this_property": ["HSE06 single point with band energies, 2 runs (12 atoms): 19 s (12 k-points, bands at 1 k-point) and 34 s (48 k-points, bands at 2 k-points) on 16 vCPUs (AMD EPYC).", "HSE06+SOC single point with band energies (12 atoms, 12 k-points, bands at 1 k-point): 97 s on 16 vCPUs (AMD EPYC).", "Together these used 40 vCPU-minutes."]}}